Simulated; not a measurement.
{"formula": "Fe3Ni4Al", "space_group": "I4/mmm", "property": "relaxed structure and formation energy", "method": {"name": "r²SCAN", "program": "dft", "known_error": "On magnetic metals in our tests, it missed measured formation enthalpies by 0.08 eV per atom and volumes by 2% on average. Its competing phases and elements may have used any of our builds. Put on one zero, their energies agreed within 0.13 meV per atom in nine of ten, but about one magnetic run in fifty ended in another state."}, "notes": ["A learned potential took the relaxation's first steps, and DFT finished it. No distortion of lower symmetry was looked for, except any that an order of spins or orbitals brings, so the crystal may be unstable against one.", "The hull is built from a list of measured and predicted phases of these elements, in the same method. Most of those were relaxed by a learned potential and then loosely by DFT, which in a few left the potential's cell as it was.", "In our tests the cohesive energies of 22 transition metals missed by 0.4 eV per atom on average, and a compound carries its elements' errors in proportion.", "The states at the Fermi level are averaged over about 0.1 eV.", "A label such as Fe1 counts that element's sites, in the structure's order.", "The formation energy is relative to ferromagnetic bcc Fe, ferromagnetic fcc Ni and fcc Al.", "Our list of phases has no other structure of this formula, so none was compared.", "r²SCAN puts the magnetic metals Cr, Fe and Co too low in energy beside many of their compounds, so one that has been made can seem unstable, most of all where that element is among its competing phases. In our tests, the formation energies of CoSb, Co₂P, Zr₂Co, HfCo₂, FeGe, FeSi and Cr₃Si lay about 0.1 to 0.2 eV per atom above measured ones, but those of Pt's alloys with Cr or Fe (CrPt₃, FePt, FePt₃ and Fe₃Pt) lay about as far below.", "r²SCAN can give a metal moments that are too large, or that the real one lacks, and can choose the wrong order."], "structure": {"cell": {"a": 3.636, "c": 13.785}, "sites": [["Fe", "2a", 0, 0, 0], ["Fe", "4e", 0, 0, 0.2519], ["Ni", "8g", 0, 0.5, 0.1233], ["Al", "2b", 0, 0, 0.5]], "relaxed_in": "r²SCAN", "before_relaxation": {"source": "a calculated one from the Alexandria database", "space_group": "I4/mmm", "cell": {"a": 3.589, "c": 14.236}, "sites": [["Fe", "2a", 0, 0, 0], ["Fe", "4e", 0, 0, 0.2521], ["Ni", "8g", 0, 0.5, 0.1254], ["Al", "2b", 0, 0, 0.5]]}}, "values": {"formation_energy_eV_per_atom": -0.211, "energy_above_hull_meV_per_atom": 39, "cohesive_energy_eV_per_atom": 4.74, "band_gap_eV": 0.0, "states_at_fermi_level_per_eV_per_atom": 0.47, "unenhanced_sommerfeld_coefficient_mJ_per_K2_per_mol_of_atoms": 1.11, "density_g_per_cm3": 7.82, "volume_Å3_per_atom": 11.39, "magnetic_order": "ferromagnetic", "kind_of_order_is_decided_in_this_method": true, "net_moment_μB_per_formula_unit": 11.06, "dimensions_of_bonding": 3, "is_polar": false, "nearest_neighbours_Å": {"Fe–Ni": 2.49, "Ni–Al": 2.49}, "neighbours": {"Fe1": "8 Ni at 2.49 Å and 4 Al at 2.57 Å [cuboctahedron]", "Fe2": "8 Ni (4 at 2.50 and 4 at 2.54 Å) and 4 Fe at 2.57 Å [cuboctahedron]", "Ni": "6 Fe (2 at 2.49, 2 at 2.50 and 2 at 2.54 Å), 2 Al at 2.49 Å and 4 Ni at 2.57 Å [cuboctahedron]", "Al": "8 Ni at 2.49 Å and 4 Fe at 2.57 Å [cuboctahedron]"}, "shortest_distances_of_other_pairs_Å": {"Al–Al": 3.64}, "lowest_mixture_of_other_formulas": [{"formula": "FeNi", "space_group": "P4/mmm", "share_of_atoms": 0.559, "formation_energy_eV_per_atom": -0.105, "structure_is_from": "the Materials Project"}, {"formula": "Ni5Al3", "space_group": "Cmmm", "share_of_atoms": 0.333, "formation_energy_eV_per_atom": -0.559, "structure_is_from": "the Materials Project"}, {"formula": "Fe8Ni", "space_group": "I4/mmm", "share_of_atoms": 0.107, "formation_energy_eV_per_atom": -0.044, "structure_is_from": "Alexandria"}], "energy_above_that_mixture_meV_per_atom": 39}, "notes_on_the_results": {"notes": ["The relaxed crystal is itself among the listed phases, one from Alexandria."]}, "run_times": {"relaxation_and_ground_state": ["The learned potential PET-OMat, first guess at the structure, which DFT may not use (8 atoms): 9 s on 4 vCPUs (AMD EPYC).", "r²SCAN single point, 11 runs: from 6 s (8 atoms, 100 k-points, spin-polarised) to 53 s (16 atoms, 484 k-points, spin-polarised) on 4 vCPUs, summing to 4.5 min.", "r²SCAN single point, 4 runs (16 atoms, spin-polarised, light settings): from 7 s to 59 s (both of those: 288 k-points) on 16 vCPUs, summing to 99 s.", "r²SCAN relaxation, 2 runs (8 atoms, spin-polarised): 13 s (512 k-points, 6 steps) and 47 s (1,125 k-points, 4 steps) on 4 vCPUs.", "r²SCAN relaxation, 2 runs (16 atoms, 200 k-points, spin-polarised): 22 s (8 steps) and 46 s (5 steps) on 16 vCPUs (AMD EPYC).", "r²SCAN single point (8 atoms, 512 k-points, spin-polarised, light settings): 63 s on 4 vCPUs (Intel Xeon Platinum 8259CL).", "r²SCAN single point with band energies (8 atoms, 1,125 k-points, bands at 223 k-points, spin-polarised): 44 s on 4 vCPUs (Intel Xeon 6975P-C).", "Together these used 74 vCPU-minutes."]}}